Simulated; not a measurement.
{"material": "amorphous Si₉Se₉₁", "nominal_atomic_percent": {"Se": 91.0, "Si": 9.0}, "how_its_cells_were_made": "A learned potential (a NEP) cooled 6 melts of about 100 atoms (starting temperature 1200 K) at 0.7 K/ps, under 0.3 GPa, and another, PET-MAD, annealed them. VASP, in r²SCAN+rVV10 without spin, then relaxed each glass's atoms and volume at 0 K. The melts were cooled under a load, which was chosen to bring six trial glasses near their measured densities. So fast a quench leaves more disorder than a real glass has, and the composition may really crystallise or unmix.", "cells": 6, "density": {"method": "The volume that VASP's r²SCAN+rVV10 gave after the learned potential's quench.", "known_error": "It was about 4% under the measured density in 32 chalcogenide glasses and films.", "g_per_cm3": 4.0}, "thermal_conductivity": {"method": "Calculated by the harmonic theory of Allen and Feldman, in r²SCAN+rVV10 without spin, by our plane-wave PAW DFT code. That relaxed each cell's atoms again at its volume, to 0.003 eV/Å, and found its force constants by perturbation theory, at 300 eV and Γ. They were interpolated to 4×4×4 wavevectors, with the long-ranged forces of the Born charges. Those forces are left out in cell 6, where the filled and empty levels at that k-point, which may be a defect's, lie within 0.5 eV, and the levels there are smeared by 0.05 eV. A mode's diffusivity sums its couplings to the others by the heat flux, and we gave that sum's delta function a Gaussian's standard deviation of 0.36 to 0.38 meV, which is four spacings of the lower half of the modes. The modes have Bose–Einstein statistics, and the structure is frozen at every temperature. Anharmonicity, the long free paths of sound waves, any electrons' heat and a film's interfaces are left out.", "known_error": "It usually reads low, and it failed its check on changes. For about 35 chalcogenide glasses and films at room temperature, it gave a median of about 0.75 of the measured value, and 0.6 to 1.15 for eight in ten. Most bulk selenides read about 0.7, as did Ge₂Sb₂Te₅, the best-measured film, while one laboratory's films and two Te-rich glasses mostly read high. It followed the changes among bulk Ge–Ga–Se glasses, but among like tellurides it did worse than assuming none. Other temperatures are unchecked, and many such glasses soften or crystallise below 600 K.", "numerical_tests": "In tests on about ten chalcogenide cells, another k-point moved the value at 300 K by up to 4%, and the recommended 500 eV by about 1% at most. Leaving out the Born charges' forces lowered it by 2 to 6%. VASP's force constants, with our own sum, gave 7% more in one cell. Twice the atoms moved GeSe₂'s by −1 ± 3%.", "at_300_k_w_per_m_k": 0.133, "its_standard_error_over_the_cells": 0.003, "by_cell_at_300_k_w_per_m_k": {"1": 0.133, "2": 0.146, "3": 0.131, "4": 0.128, "5": 0.123, "6": 0.137}, "thermal_diffusivity_at_300_k_mm2_per_s": 0.106, "by_temperature_w_per_m_k": {"100 K": 0.123, "150 K": 0.129, "200 K": 0.131, "250 K": 0.132, "300 K": 0.133, "400 K": 0.134, "500 K": 0.134, "600 K": 0.135}}, "minimum_thermal_conductivity": {"method": "Cahill and Pohl's formula, for comparison, with the speeds of sound from Voigt's averages of VASP's r²SCAN+rVV10 elastic constants. For those a learned potential proposed how the ions follow a strain.", "known_error": "It reads high. For about 35 chalcogenides, the value at 300 K was a median 1.3 times the measured one, and 1.1 to 2.1 for eight in ten. Such cells' Young's moduli average about 14% under the measured ones, so the speeds are probably a little low.", "longitudinal_and_transverse_speeds_km_per_s": [2.04, 1.08], "at_300_k_w_per_m_k": 0.23, "at_high_temperature_w_per_m_k": 0.24}, "thermodynamics": {"method": "Our harmonic sums over the same r²SCAN+rVV10 modes of our DFT code, at constant volume.", "known_error": "They weren't checked against measurements. They leave out anharmonicity, expansion, the glass transition and the configurational entropy.", "heat_capacity_j_per_g_k": {"100 K": 0.23, "150 K": 0.271, "200 K": 0.293, "250 K": 0.306, "300 K": 0.314, "400 K": 0.323, "500 K": 0.327, "600 K": 0.33}, "vibrational_entropy_at_300_k_j_per_k_and_mole_of_atoms": 42.4, "zero_point_energy_mev_per_atom": 28.2}, "vibrations": {"method": "Our sums over the same harmonic r²SCAN+rVV10 modes and Allen–Feldman diffusivities of our DFT code, with the cells pooled. A participation ratio is 1 where all atoms share a mode's energy equally.", "known_error": "They weren't checked against measurements. In four cells of various glasses, VASP's wavenumbers agreed within about 5 cm⁻¹ (root mean square). So small a cell describes the lowest band poorly, and overstates a localised mode's participation ratio.", "columns": ["per cent of the modes", "their mean diffusivity in mm²/s", "per cent of the conductivity at 300 K", "their mean participation ratio at Γ", "per cent of the infrared intensity at Γ, by the Born charges of cells 1, 2, 3, 4 and 5"], "by_wavenumber_per_cm": {"0 to 50": [20.9, 0.257, 53.8, 0.46, 1.0], "50 to 100": [24.5, 0.133, 32.6, 0.4, 3.8], "100 to 150": [16.8, 0.056, 9.3, 0.28, 3.8], "150 to 200": [2.4, 0.008, 0.2, 0.08, 1.8], "200 to 250": [14.6, 0.018, 2.4, 0.13, 9.5], "250 to 300": [11.7, 0.009, 0.9, 0.08, 4.4], "300 to 350": [0.9, 0.001, 0.0, 0.03, 1.3], "350 to 400": [2.1, 0.018, 0.3, 0.04, 35.1], "400 to 450": [3.8, 0.016, 0.4, 0.04, 30.3], "450 to 500": [2.3, 0.007, 0.1, 0.05, 9.1], "500 to 550": [0.1, 0.0, 0.0, 0.03, 0.1]}}, "dielectric_response": {"method": "Perturbation theory in r²SCAN+rVV10 by our DFT code, on one shifted k-point, with the ions' part from the harmonic modes at Γ. One soft mode can dominate that part in a cell, so these are medians over cells 1, 2, 3, 4 and 5.", "known_error": "These weren't checked against measurements, and defect levels in a quenched cell's gap can inflate them. In 99 chalcogenide cells the electronic constant was a median 6% above that of a method in VASP, and the static one 9%.", "electronic_dielectric_constant": 6.8, "static_dielectric_constant": 8.29, "mean_born_charges_e": {"Se": -0.23, "Si": 2.33}}, "run_times": ["r²SCAN+rVV10 relaxation, perturbation theory with a field and Allen–Feldman sums in our DFT code, 5 runs (100 atoms): 1,082 to 1,504 s each on 16 vCPUs (AMD EPYC).", "r²SCAN+rVV10 relaxation, perturbation theory and Allen–Feldman sums in our DFT code (100 atoms): 996 s on 16 vCPUs (AMD EPYC)."]}